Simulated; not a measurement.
{"formula": "Y5Zr", "space_group": "Cmmm", "property": "orbital make-up of the electronic states", "method": {"name": "r²SCAN, with Löwdin's projections of the states", "program": "our DFT code", "known_error": "In our tests on 61 crystals, our DFT code and VASP agreed within 0.05 eV on a centre and 1 point on a share nine times in ten, but another choice of orbitals often changes a share by 10 to 60% of itself, and typically moves a centre by 0.1 eV, or by 0.3 for an early metal's d and 0.7 for a metal's p."}, "notes": ["Our DFT code projects the states on free atoms' orbitals, made orthogonal by Löwdin's method, and our own script averages over energy, so counts and shares are approximate.", "A shell's centre is the mean energy of the middle 80% of its filled states, over all its element's atoms, and its marks are the means around their 10% and 90% points. Its count includes its share of the bonds, so a formally empty shell has one too.", "Energies are from the Fermi level, and states are counted down to −17 eV. A shell may have gaps between its marks, so its centre is a mean and needn't be a level. Weight in a distant band can pull a mark far out, and the centre too.", "Densities of states are of both spins, and are converged to about 5%, except beside narrow peaks and in dips. Those at the Fermi level are averaged over about 0.1 eV, so beside a steep edge they take in its tail.", "The rest of the states lies in shells that aren't named, such as most elements' outer s, or in no orbital, as between the atoms. Most metals' empty p shells aren't projected on, so their neighbours' counts and shares take in part of that weight.", "The d shell of Y is wide enough to take in part of the neighbours' states, so its weight in the filled states and at the Fermi level can be too high."], "caution": "The crystal's structure or ground state is in some doubt; see the notes after the results.", "structure": {"cell": {"a": 5.047, "b": 14.67, "c": 5.054}, "sites": [["Y", "2a", 0, 0, 0], ["Y", "4i", 0, 0.3397, 0], ["Y", "4j", 0, 0.1596, 0.5], ["Zr", "2c", 0.5, 0, 0.5]], "relaxed_in": "r²SCAN", "starting_structure": "a calculated one from the Alexandria database"}, "values": {"filled_shells": {"Y 4d": {"electrons_per_atom": 2.1, "centre_eV": -1.01, "lower_mark_eV": -2.1, "upper_mark_eV": -0.2}, "Zr 4d": {"electrons_per_atom": 3.0, "centre_eV": -0.9, "lower_mark_eV": -1.9, "upper_mark_eV": -0.2}}, "states_at_the_fermi_level_per_eV_per_atom": 0.91, "mean_states_per_eV_per_atom_in_ranges_from_the_fermi_level": {"−1.5 to 0 eV": 1.25, "−0.3 to 0 eV": 1.14, "0 to 0.3 eV": 1.04, "0 to 1.5 eV": 1.49}, "shares_at_the_fermi_level_percent": {"Y 4d": 65, "Zr 4d": 19, "the rest": 16}, "states_at_the_fermi_level_per_eV_per_atom_of_its_element": {"Y 4d": 0.71, "Zr 4d": 1.04}}, "ground_state": {"method": "r²SCAN", "program": "our DFT code", "energy_above_hull_meV_per_atom": 118, "magnetic_order": "antiferromagnetic", "kind_of_order_is_decided_in_this_method": false}, "notes_on_the_results": {"notes": ["Within 1.5 eV of the Fermi level the density of states, per eV and atom and averaged over about 0.1 eV, is highest (1.93) at +0.85 eV. Within 1.5 eV of the Fermi level it is lowest (0.91) at +0.10 eV.", "The remaining notes are on the crystal's structure and ground state.", "Another structure of this formula, one from Alexandria in space group Cm, lies 46 meV per atom below the crystal.", "The magnetic order is undecided, since the lowest states are too close to rank with confidence. DFT often gives a metal weak moments that the real one lacks, so this one's may not be real.", "In its magnetic order, a distortion shifts atoms by up to 0.05 Å, which is averaged out in the structure that is given."]}, "run_times": {"this_property": ["Our DFT code, r²SCAN single point with density of states (24 atoms, 147 k-points, 507-point k-mesh for the density of states, spin-polarised): 20 min on 16 vCPUs (Intel Xeon)."]}}